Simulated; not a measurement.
{"material": "amorphous SiO₂/largely crystalline HfO₂ with an oxide layer of 75% Ba and 25% Po", "family": "dipole layers between amorphous silica and largely crystalline hafnia", "design": {"dopant": "Ba", "codopant": "Po", "share": 25}, "added_cations_1e14_per_cm2": {"Ba": 5.44, "Po": 1.81}, "method": "Learned potentials made this structure. NEP89 quenched the two films, and PET-MAD relaxed them, and then, with every mass set to 25 u, melted the middle of the stack at 5000 K, held it at 3200 K for 4.5 ps, cooled it to 1400 K in 9 ps and then to 100 K, and relaxed it. r²SCAN at 500 eV (PAW, Γ point, dipole correction) then relaxed it for up to 12 steps, towards 0.12 eV/Å. Atoms tagged 0 stayed where the potentials put them, and those tagged 2 moved as one body. The undoped stacks' and crystalline oxides' values were calculated beforehand in the DFT code, with the same PAW files. A threshold shift is the vacuum step of a blank, which is the same stack with a layer of HfO₂, less this stack's.", "check_against_measurements": "This method missed its check: for six elements, differences between mean shifts were 0.32 V off, where 0.25 was allowed and predicting no change gives 0.44. That supports a large change's direction, and not its size. The other quantities are unchecked. No measured shift was compared for Ba. No measured shift was compared for Po.", "limits": "There is no silicon channel, gate metal or fixed charge, and the layer was put at the interface by hand. The potentials have no explicit long-range electrostatics. PET-MAD's energies favour large dipoles more than r²SCAN's do, so it probably exaggerates differences between layers. The slab's free faces can set its gap. The melt's height is fixed by an assumed volume for each oxide, which the added thickness mostly repeats.", "note": "This is one small glass. Its step scatters from glass to glass by 0.6 to 1.2 V, depending on the layer, so only the mean of many is a prediction. A state's shares are as the DFT code divides it among the atoms, and another division would give other shares.", "zero_of_the_shifts": "The blank only adds HfO₂ to HfO₂, which should shift nothing, yet its vacuum step lies 0.26 ± 0.05 V from that of the stack with no layer, for an unknown cause. So the zero of these shifts is unsure by about that much, and those from the blank were mostly more negative than the measured ones.", "threshold_shift_of_all_cells_V": {"mean": -1.208, "standard_error": 0.083, "cells": 128, "mean_from_the_stack_with_no_layer": -0.944}, "r2SCAN": {"vacuum_step_hafnia_less_silica_eV": 0.112, "slab_gap_eV": 2.967, "highest_filled_state_shares": {"O": 0.95, "Si": 0.0, "Hf": 0.05, "Po": 0.0, "Ba": 0.0}, "lowest_empty_state_shares": {"O": 0.49, "Si": 0.04, "Hf": 0.01, "Po": 0.45, "Ba": 0.01}, "threshold_shift_V": -1.111, "largest_force_left_eV_per_angstrom": 0.077, "dopants": {"Ba": {"effective_coordination_number": 6.18, "oxygen_bond_angstrom": 2.747, "share_of_its_oxygens_on_Si": 0.53, "share_of_its_oxygens_on_Hf": 0.59}, "Po": {"effective_coordination_number": 3.14, "oxygen_bond_angstrom": 2.038, "share_of_its_oxygens_on_Si": 0.43, "share_of_its_oxygens_on_Hf": 0.29}}, "Si_O_Si_bridges": 41, "oxygens_on_one_Si": 14, "O_O_bonds": 0}, "structure_from_the_learned_potentials": {"cell_angstrom": [10.5, 10.5, 30.0], "elements": "O O Si Si Si Si O Si O O O Si O O O O O O O O Si Si Si Si O O O O O O O Si O O O O O O Si O Si O O O Si Si Si Si O O Si Si Si O O O Si O O O O O O Si Si Si O O O O O O Hf O O O Hf O Hf O O Hf Hf O Hf O O O O Hf O Hf Hf O O O O O O O O O O O O O O O O Hf O O Hf Hf O Hf O O O O Hf Hf Hf O Hf Hf Hf Hf O O O O O O Hf O O O O Hf Hf O O Hf Po O Po Ba Ba Ba Ba Ba O O O O Ba O O O O O", "tags": "010000111110011101010010010000100010011011011011111011111011000100110000112111222221222122211122112221212111111212222112121212211211222112112121111111111111111111", "positions_angstrom": [[1.488, 1.186, 7.133], [3.149, 1.025, 10.265], [5.208, 3.607, 6.477], [2.001, 6.512, 8.698], [0.108, 1.765, 7.827], [2.524, 10.424, 6.907], [1.04, 9.7, 10.376], [3.715, 0.19, 15.26], [4.387, 3.436, 12.56], [8.46, 2.927, 11.63], [6.809, 3.855, 9.966], [10.142, 4.735, 8.127], [2.964, 9.984, 8.426], [5.353, 9.684, 10.131], [7.63, 0.446, 10.797], [2.668, 0.613, 16.435], [0.076, 7.246, 5.333], [8.54, 7.502, 13.199], [6.92, 10.474, 6.345], [6.382, 1.631, 12.835], [5.449, 0.636, 6.679], [6.545, 5.991, 6.618], [6.331, 3.57, 16.157], [3.738, 6.014, 6.342], [5.057, 3.62, 8.093], [2.035, 8.38, 12.327], [7.717, 6.801, 5.863], [5.443, 2.107, 6.0], [2.614, 6.814, 5.509], [1.752, 9.341, 5.975], [2.091, 7.174, 10.141], [5.653, 4.68, 9.156], [9.348, 0.839, 7.318], [1.266, 7.563, 7.702], [7.526, 8.249, 10.827], [9.539, 5.99, 7.307], [3.376, 6.123, 7.927], [0.548, 1.627, 9.41], [8.216, 4.213, 10.624], [9.103, 8.836, 6.448], [7.815, 1.467, 12.074], [1.186, 1.463, 11.913], [10.342, 3.314, 7.347], [10.15, 7.576, 11.072], [2.436, 8.152, 13.891], [9.23, 7.217, 6.262], [5.18, 2.503, 13.55], [7.716, 6.08, 16.795], [4.629, 5.218, 10.248], [9.326, 4.326, 9.463], [1.46, 0.759, 10.495], [4.172, 0.146, 9.304], [1.152, 8.199, 11.01], [8.809, 0.758, 13.192], [0.216, 2.644, 14.786], [1.485, 5.371, 12.756], [8.62, 7.298, 11.629], [7.96, 9.428, 8.542], [4.186, 1.502, 14.402], [8.196, 5.684, 11.368], [6.523, 4.466, 6.051], [3.907, 4.44, 5.914], [3.986, 0.092, 6.16], [7.068, 9.604, 10.006], [1.427, 7.761, 6.085], [8.323, 10.082, 7.116], [2.787, 9.707, 14.344], [1.344, 5.349, 15.893], [5.176, 6.732, 6.152], [1.083, 5.178, 8.738], [6.45, 5.825, 8.269], [5.37, 0.556, 8.299], [7.679, 2.162, 20.656], [0.782, 1.353, 18.287], [7.514, 4.152, 22.844], [8.641, 8.046, 20.372], [7.18, 9.403, 19.965], [9.242, 5.305, 21.042], [7.515, 7.933, 24.223], [0.52, 6.686, 22.642], [4.015, 4.158, 22.854], [5.765, 5.269, 23.128], [4.013, 7.936, 24.229], [7.293, 0.994, 19.097], [5.765, 0.024, 23.136], [0.515, 4.157, 22.854], [9.264, 1.387, 24.616], [4.505, 2.245, 18.668], [2.264, 1.392, 24.623], [4.014, 2.688, 24.247], [5.765, 1.389, 24.614], [0.6, 4.461, 20.274], [7.578, 6.279, 20.368], [2.316, 0.34, 21.04], [2.265, 9.084, 24.66], [2.265, 3.836, 24.667], [4.044, 5.629, 18.966], [1.66, 8.092, 17.307], [9.261, 3.832, 24.665], [0.518, 9.411, 22.844], [4.007, 1.439, 22.66], [6.745, 6.888, 15.813], [2.263, 6.642, 24.607], [5.826, 0.045, 21.079], [7.513, 1.434, 22.658], [5.609, 2.652, 20.841], [2.486, 8.078, 20.575], [6.828, 9.345, 17.955], [6.659, 2.03, 16.545], [5.717, 0.527, 17.726], [9.668, 2.77, 20.29], [4.003, 6.687, 22.643], [0.561, 6.42, 17.472], [0.517, 7.934, 24.228], [5.767, 9.08, 24.655], [2.265, 0.03, 23.141], [7.515, 9.407, 22.837], [0.4, 6.613, 19.47], [7.317, 6.229, 18.354], [4.013, 9.411, 22.844], [0.54, 8.139, 20.65], [0.514, 2.687, 24.248], [4.161, 1.13, 20.441], [9.266, 6.637, 24.596], [0.555, 1.188, 20.332], [9.265, 5.268, 23.128], [2.264, 5.274, 23.132], [3.959, 6.773, 20.584], [5.748, 5.387, 20.98], [5.768, 3.834, 24.666], [5.251, 4.25, 17.118], [9.096, 0.316, 21.016], [5.763, 6.64, 24.594], [0.516, 1.439, 22.661], [7.515, 2.685, 24.244], [1.796, 2.835, 20.242], [5.892, 7.833, 20.234], [9.263, 9.077, 24.653], [0.517, 4.48, 18.255], [5.41, 4.029, 19.297], [9.266, 0.024, 23.137], [7.727, 4.48, 16.299], [7.513, 6.681, 22.64], [1.126, 10.075, 17.398], [0.299, 0.892, 13.944], [0.964, 7.708, 14.519], [0.239, 5.775, 14.195], [2.502, 3.869, 11.018], [9.197, 2.555, 17.433], [5.336, 5.904, 12.789], [2.533, 3.203, 17.203], [4.586, 7.474, 17.071], [5.034, 10.058, 15.954], [5.89, 3.593, 14.581], [4.353, 10.266, 18.925], [3.686, 7.243, 14.221], [7.996, 9.043, 15.194], [0.442, 9.624, 19.347], [7.382, 3.819, 19.39], [2.292, 5.393, 21.072], [9.266, 6.655, 16.622], [10.24, 10.385, 15.995]]}, "structure_after_r2SCAN": {"cell_angstrom": [10.5, 10.5, 30.0], "elements": "O O Si Si Si Si O Si O O O Si O O O O O O O O Si Si Si Si O O O O O O O Si O O O O O O Si O Si O O O Si Si Si Si O O Si Si Si O O O Si O O O O O O Si Si Si O O O O O O Hf O O O Hf O Hf O O Hf Hf O Hf O O O O Hf O Hf Hf O O O O O O O O O O O O O O O O Hf O O Hf Hf O Hf O O O O Hf Hf Hf O Hf Hf Hf Hf O O O O O O Hf O O O O Hf Hf O O Hf Po O Po Ba Ba Ba Ba Ba O O O O Ba O O O O O", "tags": "010000111110011101010010010000100010011011011011111011111011000100110000112111222221222122211122112221212111111212222112121212211211222112112121111111111111111111", "positions_angstrom": [[1.488, 1.186, 7.133], [3.147, 1.034, 10.242], [5.208, 3.607, 6.477], [2.001, 6.512, 8.698], [0.108, 1.765, 7.827], [2.524, 10.424, 6.907], [0.999, 9.731, 10.299], [3.725, 0.26, 15.101], [4.443, 3.442, 12.379], [8.479, 2.946, 11.612], [6.807, 3.861, 9.965], [10.142, 4.735, 8.127], [2.964, 9.984, 8.426], [5.357, 9.699, 10.131], [7.655, 0.458, 10.761], [2.631, 0.649, 16.236], [0.076, 7.246, 5.333], [8.588, 7.55, 13.152], [6.92, 10.474, 6.345], [6.402, 1.619, 12.773], [5.449, 0.636, 6.679], [6.545, 5.991, 6.618], [6.348, 3.652, 15.974], [3.738, 6.014, 6.342], [5.057, 3.62, 8.093], [2.055, 8.456, 12.221], [7.717, 6.801, 5.863], [5.443, 2.107, 6.0], [2.614, 6.814, 5.509], [1.752, 9.341, 5.975], [2.103, 7.205, 10.111], [5.653, 4.68, 9.156], [9.348, 0.839, 7.318], [1.266, 7.563, 7.702], [7.518, 8.253, 10.8], [9.539, 5.99, 7.307], [3.376, 6.123, 7.927], [0.546, 1.662, 9.402], [8.216, 4.228, 10.618], [9.103, 8.836, 6.448], [7.848, 1.476, 12.042], [1.197, 1.468, 11.894], [10.342, 3.314, 7.347], [10.155, 7.587, 11.004], [2.47, 8.207, 13.777], [9.23, 7.217, 6.262], [5.201, 2.539, 13.414], [7.717, 6.16, 16.578], [4.621, 5.252, 10.209], [9.316, 4.332, 9.447], [1.456, 0.776, 10.48], [4.172, 0.146, 9.304], [1.144, 8.237, 10.942], [8.846, 0.785, 13.149], [0.259, 2.649, 14.72], [1.51, 5.402, 12.659], [8.632, 7.321, 11.594], [7.96, 9.428, 8.542], [4.163, 1.6, 14.271], [8.21, 5.705, 11.341], [6.523, 4.466, 6.051], [3.907, 4.44, 5.914], [3.986, 0.092, 6.16], [7.072, 9.615, 10.0], [1.427, 7.761, 6.085], [8.323, 10.082, 7.116], [2.853, 9.765, 14.161], [1.367, 5.414, 15.7], [5.176, 6.732, 6.152], [1.083, 5.178, 8.738], [6.45, 5.825, 8.269], [5.37, 0.556, 8.299], [7.618, 2.26, 20.462], [0.784, 1.412, 18.088], [7.464, 4.209, 22.614], [8.631, 8.103, 20.166], [7.203, 9.5, 19.791], [9.196, 5.371, 20.816], [7.465, 7.99, 23.993], [0.47, 6.743, 22.412], [3.965, 4.215, 22.624], [5.715, 5.326, 22.898], [3.963, 7.993, 23.999], [7.272, 1.1, 18.89], [5.715, 0.082, 22.906], [0.465, 4.214, 22.624], [9.214, 1.444, 24.386], [4.493, 2.312, 18.437], [2.214, 1.449, 24.394], [3.964, 2.745, 24.017], [5.715, 1.446, 24.384], [0.566, 4.523, 20.078], [7.534, 6.358, 20.157], [2.273, 0.392, 20.808], [2.215, 9.141, 24.43], [2.215, 3.894, 24.437], [3.998, 5.718, 18.744], [1.68, 8.146, 17.142], [9.211, 3.889, 24.435], [0.468, 9.468, 22.614], [3.957, 1.496, 22.431], [6.741, 6.946, 15.578], [2.213, 6.699, 24.377], [5.79, 0.132, 20.842], [7.463, 1.491, 22.428], [5.554, 2.738, 20.621], [2.427, 8.138, 20.382], [6.838, 9.438, 17.765], [6.668, 2.11, 16.344], [5.711, 0.636, 17.56], [9.621, 2.829, 20.073], [3.953, 6.744, 22.413], [0.568, 6.481, 17.301], [0.467, 7.991, 23.998], [5.717, 9.137, 24.425], [2.215, 0.087, 22.911], [7.465, 9.464, 22.607], [0.357, 6.671, 19.27], [7.28, 6.326, 18.121], [3.963, 9.468, 22.614], [0.483, 8.182, 20.479], [0.464, 2.744, 24.018], [4.102, 1.197, 20.221], [9.216, 6.694, 24.366], [0.513, 1.247, 20.138], [9.215, 5.325, 22.898], [2.214, 5.331, 22.902], [3.914, 6.854, 20.373], [5.694, 5.466, 20.75], [5.718, 3.891, 24.436], [5.252, 4.333, 16.907], [9.009, 0.356, 20.776], [5.713, 6.697, 24.364], [0.466, 1.496, 22.431], [7.465, 2.742, 24.014], [1.753, 2.888, 20.05], [5.894, 7.915, 20.028], [9.213, 9.134, 24.424], [0.516, 4.538, 18.05], [5.368, 4.116, 19.082], [9.216, 0.081, 22.907], [7.742, 4.559, 16.088], [7.463, 6.738, 22.41], [1.123, 10.11, 17.267], [0.318, 0.894, 13.933], [0.983, 7.783, 14.376], [0.272, 5.869, 14.066], [2.492, 3.86, 10.983], [9.186, 2.648, 17.305], [5.368, 5.932, 12.78], [2.497, 3.252, 16.977], [4.655, 7.606, 16.979], [5.061, 10.156, 15.773], [5.913, 3.669, 14.394], [4.294, 10.34, 18.685], [3.704, 7.286, 14.123], [7.902, 9.174, 15.098], [0.392, 9.681, 19.165], [7.338, 3.924, 19.184], [2.257, 5.457, 20.84], [9.277, 6.716, 16.425], [10.228, 10.4, 15.844]]}, "run_times": ["melt and quench of 2 cells with the learned potential PET-MAD, 64 runs (162 atoms): 1,970 to 12,846 s each on 4 vCPUs (AMD EPYC, Intel Xeon).", "r²SCAN relaxation, 128 runs (162 atoms): 371 to 2,532 s each on 16 vCPUs (AMD EPYC, Intel Xeon).", "HSE06 single point, 4 runs (162 atoms): 584 to 1,464 s each on 16 vCPUs (AMD EPYC, Intel Xeon)."]}